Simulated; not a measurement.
{"formula": "La(SO4)Cl", "space_group": "P2_1/c", "property": "elastic stiffness", "method": {"name": "r²SCAN, from the stresses under strains of about 1% with the atoms relaxed, at 0 K", "program": "dft", "known_error": "In our tests of r²SCAN on semiconductors and insulators without moments, the bulk modulus was typically 6% from the measured one (167 crystals), and the shear modulus 4%, mostly too high (57)."}, "notes": ["The constants are the independent ones, in Voigt's notation, with x along a and y in the plane of a and b.", "The first three moduli are a polycrystal's, as Hill's means of Reuss's and Voigt's bounds, and they give the sound speeds and the Debye temperature. The hydrostatic bulk modulus is a single crystal's, in the limit of zero pressure. The minimum conductivity is Cahill's estimate of what vibrations alone would carry in the same solid fully disordered, at high temperature, and isn't the crystal's.", "An elastically stable crystal can still have unstable vibrations.", "The remaining notes are on the crystal's structure and ground state.", "The gap in r²SCAN is typically 20 to 30% too narrow, by our tests."], "values": {"bulk_modulus_GPa": 53.6, "shear_modulus_GPa": 24.8, "young_modulus_GPa": 64.4, "poisson_ratio": 0.3, "elastically_stable": true, "elastic_constants_GPa": {"C11": 90.5, "C12": 41.6, "C13": 36.1, "C22": 103, "C23": 37.6, "C33": 68.5, "C44": 25.0, "C55": 24.3, "C66": 28.4, "C15": 1.0, "C25": 7.6, "C35": 1.7, "C46": -5.1}, "density_g_per_cm3": 4.09, "hydrostatic_bulk_modulus_GPa": 52.4, "bulk_modulus_bounds_GPa": [52.4, 54.8], "shear_modulus_bounds_GPa": [24.2, 25.3], "universal_anisotropy_index": 0.27, "bulk_over_shear_modulus": 2.16, "young_moduli_along_x_y_z_GPa": [65.6, 74.1, 48.8], "linear_compressibilities_along_x_y_z_per_TPa": [5.33, 4.24, 9.52], "longitudinal_sound_speed_km_per_s": 4.6, "transverse_sound_speed_km_per_s": 2.46, "mean_sound_speed_km_per_s": 2.75, "debye_temperature_K": 327, "minimum_lattice_thermal_conductivity_W_per_m_K": 0.85}, "structure": {"cell": {"a": 6.779, "b": 8.196, "c": 8.654, "beta": 114.05}, "sites": [["La", "4e", 0.1185, 0.1939, 0.2284], ["S", "4e", 0.2763, 0.5823, 0.0647], ["Cl", "4e", 0.231, 0.0348, 0.9709], ["O", "4e", 0.1312, 0.6826, 0.1156], ["O", "4e", 0.1763, 0.5854, 0.8739], ["O", "4e", 0.2841, 0.089, 0.6175], ["O", "4e", 0.4921, 0.6529, 0.1274]], "relaxed_in": "r²SCAN", "starting_structure": "a calculated one from the Materials Project"}, "ground_state": {"method": "r²SCAN", "program": "dft", "energy_above_hull_meV_per_atom": 0, "magnetic_order": "none"}, "run_times": {"this_property": ["r²SCAN relaxation in a fixed cell for the elastic constants, 9 runs (28 atoms, 48 k-points): from 23 s (5 steps) to 39 s (7 steps) on 16 vCPUs (AMD EPYC), summing to 5.0 min."]}}